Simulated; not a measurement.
{"formula": "Pd4Cu3Al2", "space_group": "P-3m1", "property": "optical response and colour of a metal", "method": {"name": "r²SCAN", "program": "dft", "known_error": "In our tests on 21 metals, its reflectance near 633 nm missed the measured one by 4 percentage points in the median, but by 19 to 28 in copper, TiN and AuAl₂, and in an earlier test by 38 in VN."}, "notes": ["The spectrum is that of independent particles, without local fields or spin–orbit coupling. The free electrons' damping isn't calculated, but taken as 0.1 eV. The transitions between bands are smeared by 0.1 eV, and their lifetimes, which would smooth peaks and dips, are left out.", "A reflectance is a flat surface's at normal incidence, and the colour is that of its mirror reflection in daylight. They and ε are means over polarisations. The film is free-standing and has that mean ε, and the sunlight is AM1.5G. The sphere is far smaller than the wavelength, and a value for a range is a mean over photon energy.", "r²SCAN puts the filled d bands of Cu too high, so any transitions from them begin too low, in a true metal by some tenths of an eV.", "The lowest plasmon is taken as the first energy at which ε₁ rises through zero with an ε₂ under 2, or under 5 if that zero is sharp. The strongest peak of energy loss can lie far higher. Over 8 eV ε₁ often grazes zero, so the plasmon can be many eV wide, and another zero could have counted. Its energy hasn't been tested against measurement."], "values": {"unscreened_plasma_energy_of_free_electrons_eV": 6.08, "least_unscreened_plasma_energy_over_polarisations_eV": 4.16, "polarisation_of_plasmon_and_onset": "across c", "lowest_plasmon_eV": 15.01, "interband_onset_eV": null, "reflectance_percent": {"450 nm": 52, "550 nm": 61, "633 nm": 68, "650 nm": 70}, "permittivity_at_633_nm": {"ε1": -10, "ε2": 11}, "interband_ε2": {"0.5 eV": 57, "0.75 eV": 50, "1 eV": 47, "1.25 eV": 30, "1.5 eV": 16, "2 eV": 10, "3 eV": 6.9, "5 eV": 6.1}, "plasmonic_quality_−ε1/ε2_at_633_nm": 0.95, "colour_CIELAB": {"L*": 83, "a*": 1, "b*": 9, "C*": 9}, "sunlight_absorbed_by_an_opaque_piece_percent": 30, "daylight_through_a_10_nm_film_percent": 36, "width_of_hyperbolic_range_eV": 0.0, "absorption_of_a_small_sphere_in_water_um2_per_um3": {"400 to 700 nm": 28, "700 to 1350 nm": 3.3}, "mean_interband_ε2_from_800_to_2500_nm": 40}, "structure": {"cell": {"a": 4.195, "c": 7.898}, "sites": [["Pd", "2c", 0, 0, 0.3243], ["Pd", "2d", "1/3", "2/3", 0.1112], ["Cu", "1a", 0, 0, 0], ["Cu", "2d", "1/3", "2/3", 0.4598], ["Al", "2d", "1/3", "2/3", 0.7779]], "relaxed_in": "r²SCAN", "starting_structure": "a calculated one from the Alexandria database"}, "ground_state": {"method": "r²SCAN", "program": "dft", "energy_above_hull_meV_per_atom": 30, "magnetic_order": "none"}, "notes_on_the_results": {"notes": ["The free electrons' plasma energy is 6.08 eV (6.8 across c and 4.2 along c). The plasmon is given for light polarised across c, where the crystal conducts best. That polarisation's ε₁ first rises through zero at 4.34 eV, but with an ε₂ of 5.4 that is too damped to count as a plasmon. The lowest zero that is sharp, or has little loss, is the plasmon at 15.01 eV.", "Up to 8 eV, the mean ε₂ of the transitions between bands has local peaks of 58 at 0.6 eV and 6.6 at 5.4 eV. For light polarised across c, the ε₂ of the transitions between bands is already over 1 at 0.3 eV, the lowest energy that is looked at, so no onset is given. A clear window, in which it stays under 1 just above the plasmon, is looked for only where the plasmon lies under 5 eV.", "The absorption of a small sphere of it in water has no strong, clear peak between 0.5 and 5 eV. The sphere's plasmon needs ε₁ near −3.5 and a small ε₂.", "From 5.83 eV to 6.32 eV, ε₁ is negative for one polarisation and positive for another, and that is the widest of several such stretches. But to count as hyperbolic it has to be larger in size than ε₂ in both, and no such range is 0.05 eV wide. Within that stretch it comes nearest at 6.03 eV, where ε is −0.29 + 4.7i across c and 0.30 + 4.8i along c."]}, "run_times": {"this_property": ["r²SCAN single point with independent-particle optics (9 atoms, 576 k-points, 128 bands, k·p interpolation between the k-points): 89 s on 4 vCPUs (AMD EPYC)."]}}